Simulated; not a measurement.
{"formula": "BiFeO3", "space_group": "R3c", "property": "relaxed structure and ground state", "method": {"name": "BEEF-vdW", "program": "VASP 6.6.1", "in_general": "The crystal is relaxed with density functional theory in VASP, a plane-wave PAW code, using BEEF-vdW, a nonlocal van der Waals functional that was trained on molecules, solids and surfaces, with spin. DFT starts from a learned potential's guess (PET-MAD or PET-OMat) where that lies near the starting structure, and from the starting structure too where the guess goes far. A few collinear magnetic orders are tried wherever a moment survives, and the relaxation keeps the starting symmetry unless such an order lowers it. All this is at 0 K, for perfectly ordered crystals, without zero-point energy, spin–orbit coupling or a Hubbard U. VASP gives the energies, forces and stresses, and our own optimiser moves the atoms and the cell, with the stress corrected for the finite cutoff.", "caveats": ["Spin–orbit coupling, which is left out, may narrow or close this gap. In our tests on 266 insulators with bismuth, pooled over methods from PBE and r²SCAN to hybrids and G₀W₀, it took 0.45 eV off the gap in the median, and up to 1.7."]}, "structure": {"cell": {"a": 5.655, "c": 14.127}, "sites": [["Bi", "6a", 0, 0, 0], ["Fe", "6a", 0, 0, 0.2231], ["O", "18b", 0.1017, 0.3491, 0.2842]], "relaxed_in": "BEEF-vdW", "starting_structure": "a measured one from the Crystallography Open Database", "before_relaxation": {"space_group": "R3c", "cell": {"a": 5.579, "c": 13.869}, "sites": [["Bi", "6a", 0, 0, 0], ["Fe", "6a", 0, 0, 0.2202], ["O", "18b", 0.1136, 0.3514, 0.2852]]}}, "values": {"volume_Å3_per_atom": 13.04, "density_g_per_cm3": 7.97, "formation_energy_eV_per_atom": -1.265, "band_gap_eV": 1.26, "least_direct_gap_eV": 1.26, "magnetic_order": "antiferromagnetic", "net_spin_moment_μB_per_formula_unit": 0.0, "largest_atomic_spin_moment_μB": 3.57}, "measured": ["Measured at 298 K: a = 5.579 Å and c = 13.869 Å (Palewicz et al., Acta Crystallographica B, 2007; COD 2102909). The relaxed volume is 4.7% larger. In the measured cell, the relaxed fractional coordinates put every atom within 0.07 Å of its measured place."], "notes_on_the_results": {"notes": ["Relaxed BiFeO₃: space group R3c, 10 atoms in the primitive cell, 13.04 Å³ per atom, 7.97 g/cm³", "Neighbours: Bi has 6 O (3 at 2.31 and 3 at 2.51 Å). Fe has 6 O (3 at 1.96 and 3 at 2.19 Å) [FeO₆ octahedron, uneven bonds, angles 79 to 102°]. O has 2 Fe at 1.96 and 2.19 Å and 2 Bi at 2.31 and 2.51 Å. The shortest Bi–Fe distance is 3.15 Å.", "Formation energy: −1.265 eV per atom, from rhombohedral Bi (space group R-3m), ferromagnetic bcc Fe (space group Im-3m) and O₂ molecules.", "Magnetism: antiferromagnetic, with no net moment. Spins are opposed in all of the Fe–Fe pairs at 4.03 Å and in none at 5.65 Å. The spins form alternating (001) layers, 2.4 Å apart. The pairs that O bridges at over 140° are Fe–O–Fe at 4.03 Å (151°), all opposed. The moments within atomic spheres, whose radii are about 0.4 of each atom's shortest bond and so grow with it, are Fe ±3.57, O ±0.09 μB.", "This is the lowest state found from seven collinear starts. On the structure relaxed from parallel spins, rougher runs with fewer k-points give the states these energies in meV per Fe, by the share of Fe–Fe pairs that are opposed: this order (all at 4.08 Å and none at 5.69 Å), −270; 2/3 at 4.08 Å and 2/3 at 5.69 Å, −199; half at 4.08 Å and 2/3 at 5.69 Å, −157; half at 4.08 Å and none at 5.69 Å, −147; parallel, 0. With each relaxed and with the full k-points, this state lies 305 meV per Fe below parallel spins. The list leaves out further states, from −114 up.", "Band gap (BEEF-vdW): 1.26 eV, direct, at a point near k = (0.02, 0, 1.25). The conduction bands are as low at the zone-boundary point k = (0, 0, 1.5), to within 0.01 eV. Spin–orbit coupling, which is left out, may narrow or close this gap. In our tests on 266 insulators with bismuth, pooled over methods from PBE and r²SCAN to hybrids and G₀W₀, it took 0.45 eV off the gap in the median, and up to 1.7. Here k is in the reciprocal axes of the conventional cell."]}, "run_times": {"this_calculation": ["VASP, BEEF-vdW single point, 7 runs (10 atoms): from 31 s (4×4×4 k-mesh, light settings) to 3.2 min (200 k-points, spin-polarised) on 16 vCPUs, summing to 12 min.", "VASP, BEEF-vdW single point, 4 runs (20 atoms, 32 k-points, spin-polarised, light settings): 2.2 to 3.5 min each on 32 vCPUs, summing to 10 min.", "The learned potential PET-OMat, finite-difference Hessian to precondition DFT's relaxation, 2 runs (10 atoms): 8 to 10 s each on 4 vCPUs (AMD EPYC).", "VASP, BEEF-vdW relaxation, 2 runs (10 atoms, spin-polarised, 5 steps): 4.1 min (50 k-points) and 8.1 min (196 k-points) on 16 vCPUs.", "VASP, BEEF-vdW single point with band energies (10 atoms, 196 k-points, bands at 151 k-points, spin-polarised): 7.0 min on 16 vCPUs (AMD EPYC).", "Together these used 14 vCPU-hours."]}}